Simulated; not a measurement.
{"film": "amorphous In–Ga–Zn oxide (In:Ga:Zn = 2:2:1)", "defect": "one added H", "method": "Plane-wave PAW DFT in VASP 6.6.1, with the potentials In_d, Ga_d_GW, Zn, O and H, at 450 eV, in a periodic amorphous cell of about 72 metal atoms, made self-consistent at the one k-point (¼, ¼, ¼). Each run begins with a rough one in PBEsol, which in a charged cell gives a BRMIX warning, as it starts from neutral atoms. Every run is a single point at a structure that r²SCAN relaxed in our DFT code, in a cell that a learned potential had quenched. A defect's structure is a minimum from a search about one site. It needn't be the lowest there, nor its charge the stable one. The cell has one defect for about 100 O, and a uniform background cancels any charge. Its O are matched to the perfect film's by the least movement, which also names any vacant site, and a distance from the defect is from the nearest of that site and its H. r²SCAN and LAK are meta-GGAs, and HSE06 is a screened hybrid. A quadrupole coupling, as NMR sees it, is C_Q = eQV_zz/h, where V_zz is the largest principal value in size of the electric field gradient at the nucleus, with the atoms at rest and no spin. η is that tensor's asymmetry, from 0 to 1, and near 1 the sign of C_Q means little. Q is 2.85783 for ²H, −25.58 for ¹⁷O, 772 for ¹¹⁵In, 107 for ⁷¹Ga and 122 for ⁶⁷Zn, in mb (Pyykkö, Mol. Phys. 116, 1328, 2018), the last good to 8%. The cores are frozen, so their polarisation is left out. The atoms described are any H, any hydroxyl's O, the nearest metal to any H on metal and, where electrons are trapped, the nearby metal or pair of metals whose spheres gain most s electrons in r²SCAN. Beside an H, those must also match the metals that hold the electrons in our DFT code. If that leaves no O or no metal, the most changed one is added, which is that within 4 Å whose 1s level the defect moves most, up or down. In, Ga and Zn count as bonded to O within 2.65, 2.35 and 2.5 Å, and to H within 2.45, 2.2 and 2.25, and H to O within 1.3.", "film's_making": "The film is modelled by 8 cubic, periodic and stoichiometric cells of 168 atoms, with no surface and no hydrogen of their own. A learned potential cooled each from a melt, at 10 K/ps from 1,900 to 700 K, at no pressure. r²SCAN relaxed the cells to zero pressure, though a cube keeps a shear stress of about 1 GPa, and aged them: it put a vacancy (neutral, and +2) or a proton at each O, or a hydride beside each metal atom, relaxed, undid that and relaxed again, and kept any form that was over 0.04 eV lower with no O–O or metal–metal bond. A wider search can still find lower ones. A sputtered or ALD film isn't made so, and its structure may differ.", "known_errors": "Against PySCF's r²SCAN with all electrons in 11 small molecules, the gradients at In, Ga and Zn were on average 10 to 12% too small with the usual potentials, and 2 to 4% with semicore ones, which free the next s and p shells. With either they were about 4% too small at O, and 3% too large at H. In four cells of amorphous InGaZnO₄, semicore potentials raised In's by 10%, Ga's by 9% and Zn's by 4%. No value here is corrected for that. In five defects' cells with the usual potentials, a cutoff of 600 eV or four k-points moved an element's in r²SCAN by under 1% on average. No larger cell was tried, and no second code has repeated a film.", "lab_check": "Against seven measured couplings of Zn, Ga and O in crystalline oxides and hydroxides, r²SCAN's median miss was 20%, which misses our bar of 15%, LAK's 20% and HSE06's 18%. r²SCAN's were 20 to 26% too small at three Ga, 43% at the one Zn, and up to 17% too large at three O. With semicore potentials, which we tried afterwards, its median miss was 18%. We found none at In or H, or in a film.", "series": "Quadrupole couplings: added H atoms in amorphous In–Ga–Zn oxide (In:Ga:Zn = 2:2:1)", "cell": {"name": "cell 2, site 108", "atoms_with_no_defect": "In28 Ga28 Zn14 O98", "side_Å": 12.9, "film's_density_g/cm³": 5.88}, "charge": "+1", "hydrogen_is": "a hydroxyl", "atoms_within_4_Å_of_the_defect_or_described_below,_by_their_numbers_in_this_cell,_xyz_in_Å": "H 168: 0.00 0.00 0.00; O 141: 0.54 -0.61 -0.57; O 80: -0.23 1.36 1.06; Ga 47: 2.24 0.29 -0.51; Zn 58: -0.29 -2.43 -0.52; O 85: -2.43 -0.69 0.69; Zn 57: 0.36 2.91 0.06; In 22: -2.27 1.30 1.38; O 108: 2.56 0.45 1.59; In 9: 0.94 1.08 2.76; O 106: 2.22 2.21 -0.29; O 94: -2.70 1.52 -0.88; O 71: -0.81 -2.80 1.42; Ga 52: 0.79 -0.08 -3.15; O 146: 2.24 0.65 -2.38; Ga 40: -1.72 2.11 -2.31; Ga 49: 0.60 -2.40 2.60; O 90: -0.68 1.07 -3.39; O 140: 0.47 -0.83 3.49; O 165: 2.08 -2.55 1.55; O 156: -0.60 3.37 -1.55; O 154: 0.27 -1.84 -3.45; O 133: 3.88 -0.65 -0.30", "nuclei": [{"nucleus": "²H of atom 168", "is": "a hydroxyl's H", "neighbours_(and_how_many_O_each_metal_has)": "nearest O at 0.995 and 1.74 Å; its O has Ga at 1.92 Å (5 O), Zn at 2.00 Å (4 O)", "C_Q_MHz": {"r²SCAN": 0.209, "LAK": 0.208, "HSE06": 0.21}, "η": {"r²SCAN": 0.08, "LAK": 0.08, "HSE06": 0.07}}, {"nucleus": "¹⁷O of atom 141", "is": "a hydroxyl's O", "neighbours_(and_how_many_O_each_metal_has)": "Ga at 1.92 Å (5 O), Zn at 2.00 Å (4 O); H at 0.995 Å", "from_the_defect_Å": 1.0, "in_the_perfect_film": "Ga at 1.84 Å (4 O), Zn at 1.94 Å (4 O), Ga at 1.97 Å (5 O)", "moved_from_there_Å": 0.54, "in_the_perfect_film_in_r²SCAN": {"C_Q_MHz": 5.5, "η": 0.51}, "C_Q_MHz": {"r²SCAN": 5.87, "LAK": 5.75, "HSE06": 6.02}, "η": {"r²SCAN": 0.4, "LAK": 0.51, "HSE06": 0.39}}, {"nucleus": "⁷¹Ga of atom 52", "is": "the most changed metal within 4 Å", "neighbours": "O at 1.79, 1.87, 1.88 and 2.00 Å; nearest metal Ga at 2.84 Å", "from_the_defect_Å": 3.25, "in_the_perfect_film": "O at 1.86, 1.88, 1.89, 1.97 and 2.19 Å; nearest metal Ga at 2.68 Å", "moved_from_there_Å": 0.2, "in_the_perfect_film_in_r²SCAN": {"C_Q_MHz": 15.7, "η": 0.95}, "C_Q_MHz": {"r²SCAN": 31.2, "LAK": 31.5, "HSE06": 32.3}, "η": {"r²SCAN": 0.82, "LAK": 0.81, "HSE06": 0.84}}], "other_atoms_within_4_Å": {"columns": "the atom (and its neighbours), its distance from the defect in Å, C_Q in MHz in the perfect film in r²SCAN, the same here in r²SCAN, LAK and HSE06, and η here in r²SCAN", "rows": ["O 80 (In2Zn) 1.74 4.83 2.93 2.69 3.09 0.18", "Ga 47 (5 O, was 4 O) 2.31 15.8 -7.7 -7.6 -7.9 0.15", "Zn 58 (4 O) 2.50 -17.6 12.7 12.8 12.8 0.91", "O 85 (In2Ga) 2.62 -3.72 -3.59 -3.44 -3.67 0.66", "Zn 57 (4 O) 2.93 -17.4 13.8 14.0 14.3 0.96", "In 22 (6 O) 2.95 184 178 177 185 0.28", "O 108 (In3Ga, was In3) 3.05 3.97 -1.41 -1.23 -1.56 0.35", "In 9 (5 O) 3.11 -162 -142 -141 -149 0.94", "O 106 (InGaZn2) 3.15 -1.87 1.31 1.36 1.27 0.33", "O 94 (InGa2) 3.22 3.66 -4.04 -3.86 -4.19 0.89", "O 71 (In2GaZn) 3.24 1.61 1.39 1.39 1.37 0.38", "O 146 (Ga2Zn) 3.33 4.67 5.51 5.21 5.67 0.73", "Ga 40 (4 O) 3.57 -13.8 -12.2 -12.1 -12.6 0.50", "Ga 49 (4 O) 3.59 15.4 14.8 14.9 15.5 0.60", "O 90 (Ga2Zn) 3.62 5.22 5.50 5.16 5.68 0.45", "O 140 (InGa2) 3.62 -4.22 -4.01 -3.76 4.24 0.99", "O 165 (In2Ga) 3.63 4.87 5.14 4.81 5.37 0.40", "O 156 (Ga2Zn) 3.76 5.25 5.07 4.70 5.25 0.33", "O 154 (Ga3) 3.92 4.69 4.85 4.61 5.00 0.46", "O 133 (In2Ga2, was InGa2) 3.95 -3.21 -2.29 -2.18 -2.37 0.40"]}, "run_times": ["r²SCAN ground state, with core levels and field gradients, in VASP, 2 runs (168 to 169 atoms): 610 to 807 s each on 16 vCPUs (AMD EPYC, Intel Xeon).", "LAK ground state, with core levels and field gradients, in VASP (169 atoms): 713 s on 16 vCPUs (Intel Xeon).", "HSE06 ground state, with core levels and field gradients, in VASP (169 atoms): 3,801 s on 16 vCPUs (AMD EPYC)."]}